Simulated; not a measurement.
{"formula": "Sr3PtAl3Ge2", "space_group": "P-62m", "property": "Bader charges", "method": {"name": "r²SCAN, with Bader's analysis of the density", "program": "our DFT code", "known_error": "In our tests on over 100 crystals, our DFT code's and VASP's mean charges of an element differed by 0.01 e in the median, and by about 0.3 e at most, in perchlorates, where our DFT code's match a calculation with all the electrons."}, "notes": ["A Bader charge is not an oxidation state: in a salt it's usually smaller, and in an alloy it also counts how the atoms share the space.", "Our own script averages the atoms' charges, and gives any maximum of the density on a bond between two like atoms of a non-metal or metalloid to those atoms.", "Electrons between the atoms, as in an electride, count as an atom's unless the density has a maximum there.", "The values leave out spin–orbit coupling."], "values": {"mean_charges_e": {"Sr": 1.3, "Pt": -3.03, "Al": 0.85, "Ge": -1.72}, "mean_basin_volumes_Å3": {"Sr": 18.3, "Pt": 37.4, "Al": 15.8, "Ge": 33.0}}, "structure": {"cell": {"a": 7.261, "c": 4.504}, "sites": [["Sr", "3f", 0.4255, 0, 0], ["Pt", "1a", 0, 0, 0], ["Al", "3g", 0.7785, 0, 0.5], ["Ge", "2d", "1/3", "2/3", 0.5]], "relaxed_in": "r²SCAN", "starting_structure": "a calculated one from the Alexandria database"}, "ground_state": {"method": "r²SCAN", "program": "our DFT code", "energy_above_hull_meV_per_atom": 119, "magnetic_order": "none"}, "run_times": {"this_property": ["Our DFT code, r²SCAN single point with Bader charges (9 atoms, 539 k-points): 37 s on 4 vCPUs (Intel Xeon)."]}}